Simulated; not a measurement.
{"property": "formation energy and charge levels of a defect in a 2D semiconductor or insulator", "host": "monolayer GaSe (GaSe type)", "formula": "GaSe", "defect": "Co on a site of Se", "symbol": "Co_Se", "series": ["Atoms on a site of Se, in monolayer GaSe, with what is put in changing", "Monolayers with Co on the site of an anion, with the host changing"], "method": "Plane-wave PAW DFT in our DFT code, on a free-standing monolayer that repeats only in its plane, with no symmetry and no vibrations. r²SCAN+rVV10 made 83 rough relaxations in a cell of 48 sites at one k-point, from different sites, remade bonds, random moves and net spins, and from the lowest neutral shapes among 120 relaxations in a learned potential. The search had no starts from the learned potential PET-MAD. In 3,051 other cases its starts gave a neutral form over 0.1 eV (4% of a typical gap) below the other first starts' in 1.0%, and such a form of another defect in 2.4%. That test covered only neutral states. r²SCAN+rVV10 relaxed the lowest few at each charge in the main cell of 144 sites at Γ, and HSE06, which has no dispersion here, relaxed the lowest few of those, and each charge's shape at the next. r²SCAN+rVV10 also tried HSE06's lowest. rev-vdW-DF2 relaxed only r²SCAN+rVV10's lowest, or failing that HSE06's. Each of these three functionals has its own lattice, which is held. Forces were brought under 0.025 eV/Å. The charges from −2 to +2 were tried. The screened hybrid is a single point on HSE06's structure. It is r²SCAN with a share of exact exchange that follows the sheet's calculated screening, from 13% at short range to 100% at long range. Spin–orbit coupling is only in the values that name it, which are single points with any moment along the normal. Each listed charge's lowest state in the main cell was tested by our DFT code's search for lower electronic states. A charged cell is corrected to a lone defect by our own form of the dielectric-slab correction (after Komsa and others, Phys. Rev. X 4, 031044), with r²SCAN+rVV10's static polarisabilities and the far atoms' potentials.", "lab_check_and_known_error": "This kind missed its lab check for levels, sites and ionisation energies, and passed it for the type of doping. The levels were measured by tunnelling in Mo and W dichalcogenides on substrates, while these sheets are free, and are themselves uncertain by 0.1 to 0.35 eV. With spin–orbit shifts added, HSE06's one-electron levels missed 21 measured depths by 0.30 eV on average (14% of the gap, against a mark of 10%), mostly by being shallower, and ordered 87% of clearly different pairs rightly. Its charge transition levels missed 12 by 0.29 eV (15%), the screened hybrid's by 0.27 (14%), and both ordered only 55% rightly. HSE06 had the measured type of doping in 24 of 26 cases, and the site, shape or spin in 10 of 14, some of them measured on thicker crystals, and two hosts' ionisation energies missed by 3% on average. Before doubtful measurements were set aside those were 25 of 29, 10 of 15 and, for three hosts, 6%. No formation energy was checked against a measurement. In r²SCAN+rVV10, and mostly in Mo and W dichalcogenides, a cell about twice as large moved formation energies and levels by 0.02 eV on average (under 1% of the mean energy or gap), though a shallow carrier's can move by 0.2. In that functional VASP repeated 49 formation energies to 0.02 eV on average (0.7% of their mean size), and 99 levels to under 0.01 eV (0.3% of the gap). In 59 cases from across this kind, a search with three times the starts found an HSE06 state that was over 0.1 eV lower (4% of a typical gap) at 10 of 195 charges, by up to 0.85 eV, though at none in a Mo or W dichalcogenide.", "definitions": "A defect counts as named while its guests stay near their sites and no other atom leaves its own by most of a bond. Other defects of the same atoms, such as swaps, weren't searched in full. Charge transition levels are thermodynamic, between the lowest shapes and spins found at each charge, and include the weakly screened energy of charging a sheet in vacuum. Of the band gaps, only the screened hybrid's and G₀W₀'s have that energy too, so a level just beyond another method's edge (a negative depth) can be inside a free sheet's gap. The screened hybrid's depths can be a few tenths of an eV too large, as its gap is mostly wider than G₀W₀'s and lacks spin–orbit coupling. A substrate or a dielectric would narrow the gap, and make donors and acceptors shallower. A carrier spreads over the cell if its mean weight on the outer half of the atoms is over 60% of that on all. A charge that is only such a carrier isn't counted, and a method that doesn't hold a charge has no value for its levels. A defect that is positive at mid-gap acts as a donor, and one that is negative as an acceptor, while a neutral one may still be a deep trap. There two charges are given where a level lies within 0.1 eV, and a neutral defect's spread carrier counts as given up. The screening length is 2π times the in-plane polarisability. One-electron levels are Kohn–Sham eigenvalues above that method's valence band, aligned by the far atoms with no charge correction. They're among the ten bands on either side of the last filled one, less those that spread over the cell. Without spin or spin–orbit coupling each holds two electrons. HSE06's solid reservoirs have r²SCAN+rVV10's cells, which are scaled to its own minimum unless they hold layers, chains or molecules. In a limit that is rich in one of the host's elements, the monolayer sets the other's, and no further compound is considered. A method in which the monolayer is unstable against its elements has no such limits. Heights count from the bent sheet, and nearest atoms are in Å from the defect's middle, with z along the normal. Moments are Hirshfeld's. A small v is a vacancy.", "notes": ["The functionals differ over magnetic metals, and HSE06 suits them least, so formation energies from metallic Co are less sure, though the levels don't rest on that. In HSE06, r²SCAN+rVV10 and rev-vdW-DF2 that metal has 2.0, 1.7 and 1.6 μB, and a cohesion of 3.2, 4.9 and 5.2 eV an atom.", "In HSE06 and r²SCAN+rVV10 neutral Co_Se is metastable, since the same atoms are lower as another defect, which is described at the end. No barrier between them was calculated, and no other neutral value is of that form.", "Co_Se(0) has opposed moments in HSE06, which favours them, so it may be a broken-symmetry stand-in for the true spin state. Its largest moment is 1.8 μB there, and 1.5 in r²SCAN+rVV10.", "Co_Se(-1) is counted, in r²SCAN+rVV10 and the runs that start from it, with a net spin of 0 μB and another shape. There: One Co lies 0.12 Å outwards from a site of Se, with 3 Ga at 2.26 Å. Around a taken site of Se, Ga–Ga has closed from 3.75 to 3.23 Å (×2) and Ga–Ga has closed from 3.75 to 3.24 Å.", "In HSE06 the level to the charge +2 lies well inside the valence band, and isn't listed."], "host_values": {"lattice_constants_Å": {"HSE06": [3.776], "r²SCAN+rVV10": [3.751], "rev-vdW-DF2": [3.793]}, "bonds_in_HSE06_Å": {"Ga–Ga": [2.46], "Ga–Se": [2.47]}, "band_gap_eV": {"HSE06": 2.85, "screened hybrid": 3.74, "r²SCAN+rVV10": 2.59, "rev-vdW-DF2": 1.86, "r²SCAN+rVV10 with spin–orbit coupling": 2.57, "G₀W₀ from r²SCAN, on HSE06's structure": 3.68}, "valence_band_from_the_vacuum_eV": {"HSE06": -6.31, "screened hybrid": -6.79, "r²SCAN+rVV10": -6.08, "rev-vdW-DF2": -6.02, "r²SCAN+rVV10 with spin–orbit coupling": -6.06}, "static_screening_length_in_r²SCAN+rVV10_Å": 37.5, "carriers_trapped_by_the_perfect_sheet": {"about": "In the same cells and methods, the sheet with no defect was searched for a pair of holes or of electrons that traps itself, from joined atoms and broken bonds, and in HSE06 for a single carrier, from a few distortions. A positive depth means that they are lower trapped than in the band, and a negative one that the state is metastable. No barrier to trapping was calculated, and none of this was checked against a measurement.", "states": [{"carriers": "two electrons", "structure_in_HSE06": "One Ga lies 0.44 Å inwards and 0.91 Å sideways from a site of Ga, with 2 Ga at 2.42 and 2.65 Å and 2 Se at 2.49 Å. From it, that site's other neighbours are 1 Se at 3.48 Å. One Ga lies 0.45 Å inwards and 0.92 Å sideways from a site of Ga, with 2 Ga at 2.42 and 2.65 Å and 2 Se at 2.48 and 2.50 Å. From it, that site's other neighbours are 1 Se at 3.50 Å. Those two sites are 4.51 Å apart.", "transition": "(0/-2)", "below_the_conduction_band_eV": {"HSE06": -0.55, "screened hybrid": -0.11, "r²SCAN+rVV10": -0.57}}, {"carriers": "a hole", "structure_in_HSE06": "No bond is made or broken. The largest moment is 0.08 μB, on Se.", "transition": "(+1/0)", "above_the_valence_band_eV": {"HSE06": -0.27, "screened hybrid": 0.17}}, {"carriers": "two holes", "structure_in_HSE06": "Of the host's atoms, these have drawn apart: Ga–Ga from 2.46 to 4.26 Å.", "transition": "(+2/0)", "above_the_valence_band_eV": {"HSE06": -0.57, "screened hybrid": -0.21, "r²SCAN+rVV10": -0.91}}]}, "formation_energy_eV_per_formula_unit": {"HSE06": -1.42, "r²SCAN+rVV10": -1.26, "rev-vdW-DF2": -1.06}}, "formation_energy_when_neutral_eV": {"caution": "Some of these results are doubtful; see the notes after them.", "from hcp Co and solid Se (P3_121)": {"HSE06": 3.85, "r²SCAN+rVV10": 4.38, "rev-vdW-DF2": 4.03}, "on the two limits": "They are lower bounds, since a guest's own compounds with the host's elements may form first, which can raise them by several eV.", "Ga-rich, with Co from hcp Co": {"HSE06": 2.43, "r²SCAN+rVV10": 3.12, "rev-vdW-DF2": 2.97}, "Se-rich, with Co from hcp Co": {"HSE06": 3.85, "r²SCAN+rVV10": 4.38, "rev-vdW-DF2": 4.03}, "notes_on_the_results": {"caution": ["At the charge 0 the same atoms were 1.0 eV lower as another defect, in HSE06, which isn't counted."]}}, "charge_with_the_Fermi_level_at_mid_gap": {"HSE06": "0", "screened hybrid": "0", "r²SCAN+rVV10": "0", "rev-vdW-DF2": "0"}, "charges_stable_within_the_gap": {"HSE06": [1, 0, -1], "screened hybrid": [1, 0, -1]}, "charge_transition_levels": [{"transition": "(+1/0)", "caution": "Some of these results are doubtful; see the notes after them.", "from_the_vacuum_eV": {"HSE06": -5.36, "screened hybrid": -5.52, "r²SCAN+rVV10": -5.54, "rev-vdW-DF2": -6.0, "r²SCAN+rVV10 with spin–orbit coupling": -5.53}, "above_the_valence_band_eV": {"HSE06": 0.95, "screened hybrid": 1.28, "r²SCAN+rVV10": 0.55, "rev-vdW-DF2": 0.02, "r²SCAN+rVV10 with spin–orbit coupling": 0.52}, "below_the_conduction_band_eV": {"HSE06": 1.89, "screened hybrid": 2.46, "r²SCAN+rVV10": 2.04, "rev-vdW-DF2": 1.84, "r²SCAN+rVV10 with spin–orbit coupling": 2.05}, "notes_on_the_results": {"caution": ["At the charge 0 the same atoms were 1.0 eV lower as another defect, in HSE06, which isn't counted."]}}, {"transition": "(0/-1)", "caution": "Some of these results are doubtful; see the notes after them.", "from_the_vacuum_eV": {"HSE06": -4.19, "screened hybrid": -4.24, "r²SCAN+rVV10": -4.31, "rev-vdW-DF2": -4.81, "r²SCAN+rVV10 with spin–orbit coupling": -4.31}, "above_the_valence_band_eV": {"HSE06": 2.12, "screened hybrid": 2.56, "r²SCAN+rVV10": 1.77, "rev-vdW-DF2": 1.21, "r²SCAN+rVV10 with spin–orbit coupling": 1.75}, "below_the_conduction_band_eV": {"HSE06": 0.73, "screened hybrid": 1.18, "r²SCAN+rVV10": 0.82, "rev-vdW-DF2": 0.65, "r²SCAN+rVV10 with spin–orbit coupling": 0.82}, "notes_on_the_results": {"caution": ["At the charge -1, r²SCAN+rVV10 has another shape or spin than HSE06, and rev-vdW-DF2 starts from that. At the charge 0 the same atoms were 1.0 eV lower as another defect, in HSE06, which isn't counted. At the charge -1 the same atoms were 0.9 eV lower as another defect, in r²SCAN+rVV10's rough search, which isn't counted."]}}, {"transition": "(-1/-2)", "caution": "Some of these results are doubtful; see the notes after them.", "from_the_vacuum_eV": {"HSE06": -2.94, "screened hybrid": -3.04, "r²SCAN+rVV10": -2.92, "rev-vdW-DF2": -2.98, "r²SCAN+rVV10 with spin–orbit coupling": -2.91}, "above_the_valence_band_eV": {"HSE06": 3.37, "screened hybrid": 3.76, "r²SCAN+rVV10": 3.16, "rev-vdW-DF2": 3.03, "r²SCAN+rVV10 with spin–orbit coupling": 3.14}, "below_the_conduction_band_eV": {"HSE06": -0.52, "screened hybrid": -0.02, "r²SCAN+rVV10": -0.57, "rev-vdW-DF2": -1.17, "r²SCAN+rVV10 with spin–orbit coupling": -0.57}, "notes_on_the_results": {"caution": ["In HSE06 and the screened hybrid the perfect sheet's own level for trapped electrons is deeper than this one or within 0.2 eV of it, so in this step the defect holds them little better, if at all. At the charge -1, r²SCAN+rVV10 has another shape or spin than HSE06, and rev-vdW-DF2 starts from that. At the charge -1 the same atoms were 0.9 eV lower as another defect, in r²SCAN+rVV10's rough search, which isn't counted."]}}], "agreement_of_the_methods": "HSE06, r²SCAN+rVV10 and rev-vdW-DF2 agree on the sign of the formation energy from the elements, and span 0.53 eV, or 12% of the largest. HSE06, screened hybrid, r²SCAN+rVV10 and rev-vdW-DF2 agree on its charge at mid-gap. From the vacuum, the 4 functionals' (+1/0) levels span 0.64 eV, or 22% of HSE06's gap. From the vacuum, the 4 functionals' (0/-1) levels span 0.62 eV, or 22% of HSE06's gap. From the vacuum, the 4 functionals' (-1/-2) levels span 0.12 eV, or 4% of HSE06's gap.", "states": [{"charge": 1, "method": "HSE06", "net_spin_μB": 2, "structure": "One Co lies 0.13 Å outwards and 1.04 Å sideways from a site of Se, with 2 Ga at 2.47 Å and 2 Se at 2.69 Å. From it, that site's other neighbours are 1 Ga at 2.99 Å. Around a taken site of Se, Ga–Ga has closed from 3.78 to 3.32 Å. The sheet bends by 0.2 Å across the cell.", "largest_moments_μB": ["Co 2.06"], "Bader_charges_e": ["Co +0.21"], "one_electron_levels_in_the_gap_eV": {"HSE06": ["1.98: up, empty, 56% on Ga, 31% on Se, 13% on Co", "2.36: up, empty, 54% on Ga, 35% on Se, 11% on Co", "2.59: up, empty, 49% on Ga, 33% on Se, 18% on Co", "2.13: down, empty, 53% on Ga, 29% on Se, 19% on Co", "2.43: down, empty, 54% on Ga, 34% on Se, 12% on Co", "2.65: down, empty, 49% on Ga, 37% on Se, 14% on Co"], "r²SCAN+rVV10 with spin–orbit coupling": ["1.52 (×2): empty", "1.55: empty", "1.78: empty", "1.97: empty", "2.05: empty", "2.14: empty", "2.26: empty"]}, "charge_correction_eV": 0.74, "nearest_atoms": ["Co 0.00 0.00 2.35", "Ga -2.38 1.37 1.18", "Ga 0.91 1.77 0.89", "Ga -1.08 -1.67 0.89", "Se 0.85 -2.55 2.26", "Se 2.64 0.54 2.26", "Ga 2.84 -1.64 1.11", "Se -4.48 0.49 2.28", "Se -2.66 3.63 2.28", "Se 0.98 3.76 2.27", "Se -2.77 -2.73 2.27"]}, {"charge": 0, "method": "HSE06", "net_spin_μB": 1, "structure": "One Co lies 0.17 Å outwards and 0.07 Å sideways from a site of Se, with 3 Ga at 2.43 and 2.46 (×2) Å. Around a taken site of Se, Ga–Ga has closed from 3.78 to 3.32 Å.", "largest_moments_μB": ["Co 1.78", "Ga -0.21", "Ga -0.09", "Ga -0.09"], "Bader_charges_e": ["Co +0.00"], "one_electron_levels_in_the_gap_eV": {"HSE06": ["0.06: up, filled, 56% on Se, 37% on Ga, 7% on Co", "2.13: up, empty, 50% on Ga, 30% on Se, 19% on Co", "2.36: up, empty, 49% on Ga, 31% on Se, 20% on Co", "2.84: up, empty, 46% on Ga, 42% on Se, 12% on Co", "0.04: down, filled, 57% on Se, 37% on Ga, 6% on Co", "0.56: down, filled, 46% on Ga, 29% on Se, 25% on Co", "2.54: down, empty, 43% on Ga, 29% on Se, 28% on Co", "2.79: down, empty, 46% on Ga, 38% on Se, 15% on Co"], "r²SCAN+rVV10 with spin–orbit coupling": ["0.01: filled", "0.06: filled", "0.31: filled", "0.38: filled", "1.89 (×2): empty", "1.98: empty", "2.14 (×2): empty", "2.54: empty"]}, "nearest_atoms": ["Co 0.00 0.00 2.49", "Ga -1.66 1.19 1.13", "Ga 1.66 1.19 1.13", "Ga 0.00 -2.04 1.18", "Se 3.60 0.09 2.31", "Se -3.60 0.08 2.32", "Se 1.86 -3.22 2.35", "Se -1.87 -3.22 2.35", "Se -1.86 3.35 2.34", "Se 1.86 3.35 2.34"], "next_states_found": [{"higher_by_eV": {"HSE06": 0.07}, "net_spin_μB": 1, "structure": "One Co lies on a site of Se, with 3 Ga at 2.42 Å. Its moments are opposed (a broken-symmetry state), so this isn't a true gap between multiplets."}, {"higher_by_eV": {"HSE06": 0.3}, "net_spin_μB": 3, "structure": "One Co lies 0.10 Å outwards and 0.66 Å sideways from a site of Se, with 3 Ga at 2.41, 2.45 and 2.61 Å and 1 Se at 2.79 Å. Around a taken site of Se, Ga–Ga has closed from 3.78 to 3.09 Å."}]}, {"charge": -1, "method": "HSE06", "net_spin_μB": 2, "structure": "One Co lies 0.16 Å outwards and 0.48 Å sideways from a site of Se, with 3 Ga at 2.37 (×2) and 2.44 Å and 1 Se at 2.91 Å. Around a taken site of Se, Ga–Ga has closed from 3.78 to 2.87 Å.", "largest_moments_μB": ["Co 1.99"], "Bader_charges_e": ["Co +0.08"], "one_electron_levels_in_the_gap_eV": {"HSE06": ["0.03: up, filled, 64% on Se, 36% on Ga", "0.10: up, filled, 64% on Se, 35% on Ga", "0.23: up, filled, 55% on Se, 38% on Ga, 6% on Co", "1.40: up, filled, 50% on Ga, 31% on Se, 18% on Co", "2.79: up, empty, 51% on Ga, 36% on Se, 13% on Co", "0.03: down, filled, 64% on Se, 36% on Ga", "0.09: down, filled, 63% on Se, 35% on Ga", "0.26: down, filled, 53% on Se, 38% on Ga, 8% on Co", "0.86: down, filled, 49% on Ga, 30% on Se, 21% on Co"], "r²SCAN+rVV10 with spin–orbit coupling": ["0.04 (×4): filled", "0.13 (×2): filled", "0.30 (×4): filled", "0.74 (×4): filled", "0.82 (×2): filled", "2.46 (×4): empty"]}, "charge_correction_eV": 0.71, "nearest_atoms": ["Co 0.00 0.00 2.52", "Ga 1.77 1.11 1.26", "Ga 0.54 -2.02 1.40", "Ga -1.06 1.49 1.03", "Se -2.90 0.08 2.30", "Se 3.99 0.08 2.35", "Se -1.39 -3.35 2.38", "Se 2.29 3.36 2.37", "Se -1.44 3.52 2.37"], "next_states_found": [{"higher_by_eV": {"HSE06": 0.0}, "net_spin_μB": 2, "structure": "One Co lies 0.21 Å outwards and 0.07 Å sideways from a site of Se, with 3 Ga at 2.36 and 2.42 (×2) Å. Around a taken site of Se, Ga–Ga has closed from 3.78 to 2.92 Å."}, {"higher_by_eV": {"HSE06": 0.45}, "net_spin_μB": 0, "structure": "One Co lies 0.17 Å outwards from a site of Se, with 3 Ga at 2.29 Å. Around a taken site of Se, Ga–Ga has closed from 3.78 to 3.26 Å (×3)."}]}, {"charge": -2, "method": "HSE06", "net_spin_μB": 1, "structure": "One Co lies 0.21 Å outwards from a site of Se, with 3 Ga at 2.32 Å. Around a taken site of Se, Ga–Ga has closed from 3.78 to 3.11 Å.", "largest_moments_μB": ["Co 1.61", "Ga -0.13", "Ga -0.13"], "Bader_charges_e": ["Co -0.07"], "one_electron_levels_in_the_gap_eV": {"HSE06": ["0.15: up, filled, 63% on Se, 36% on Ga", "0.21: up, filled, 64% on Se, 36% on Ga", "0.45: up, filled, 49% on Se, 39% on Ga, 12% on Co", "1.94: up, filled, 49% on Ga, 31% on Se, 20% on Co", "0.11: down, filled, 59% on Se, 33% on Ga, 8% on Co", "0.18 (×2): down, filled, 53% on Se, 31% on Ga, 16% on Co", "0.59 (×2): down, filled, 76% on Co, 14% on Se, 10% on Ga", "0.62: down, filled, 66% on Co, 19% on Se, 15% on Ga", "1.23: down, filled, 51% on Ga, 29% on Se, 20% on Co", "1.33: down, filled, 48% on Ga, 28% on Se, 24% on Co"], "r²SCAN+rVV10 with spin–orbit coupling": ["0.13 (×2): filled", "0.19 (×2): filled", "0.24: filled", "0.30: filled", "0.58: filled", "0.69: filled", "0.73: filled", "0.99: filled", "1.03: filled", "1.25: filled", "1.34: filled", "1.42: filled", "1.93: filled"]}, "charge_correction_eV": 2.87, "nearest_atoms": ["Co 0.00 0.00 2.70", "Ga -1.56 1.12 1.40", "Ga 1.55 1.12 1.39", "Ga 0.00 -2.02 1.54", "Se 3.72 0.01 2.42", "Se -3.72 0.01 2.42"], "next_states_found": [{"higher_by_eV": {"HSE06": 0.05}, "net_spin_μB": 3, "structure": "One Co lies 0.25 Å outwards and 0.06 Å sideways from a site of Se, with 3 Ga at 2.34 and 2.37 (×2) Å. Around a taken site of Se, Ga–Ga has closed from 3.78 to 3.27 Å."}, {"higher_by_eV": {"HSE06": 0.07}, "net_spin_μB": 3, "structure": "One Co lies on a site of Se, with 3 Ga at 2.35 Å. The sheet bends by 0.2 Å across the cell."}]}], "lowest_neutral_shapes_of_the_search": [{"method": "r²SCAN+rVV10, roughly, in the small cell", "above_the_lowest_eV": 0.0, "net_spin_μB": 1, "structure": "One Co lies 0.09 Å outwards and 0.06 Å sideways from a site of Se, with 3 Ga at 2.36 and 2.41 (×2) Å."}, {"method": "r²SCAN+rVV10, roughly, in the small cell", "above_the_lowest_eV": 0.01, "net_spin_μB": 1, "structure": "One Co lies 0.08 Å inwards from a site of Se, with 3 Ga at 2.37 Å."}, {"method": "r²SCAN+rVV10, roughly, in the small cell", "above_the_lowest_eV": 0.13, "net_spin_μB": 1, "structure": "One Co lies 0.16 Å inwards and 0.96 Å sideways from a site of Se, with 3 Ga at 2.32 (×2) and 2.53 Å and 2 Se at 2.72 and 2.81 Å. Around a taken site of Se, Ga–Ga has closed from 3.75 to 3.05 Å and Ga–Ga has closed from 3.75 to 3.06 Å."}, {"method": "r²SCAN+rVV10, roughly, in the small cell", "above_the_lowest_eV": 0.42, "net_spin_μB": 3, "structure": "One Co lies 0.38 Å sideways from a site of Se, with 3 Ga at 2.40 (×2) and 2.50 Å."}], "the_same_neutral_atoms_as_another_defect": {"lower_by_eV": {"HSE06": 1.04, "r²SCAN+rVV10": 1.51}, "method": "HSE06", "net_spin_μB": 1, "structure": "One Co lies 2.38 Å inwards from a site of Se, with 6 Ga at 2.30 (×3) and 2.46 (×3) Å and 1 Se at 2.73 Å. Around a taken site of Se, Ga–Ga has closed from 3.78 to 3.29 Å (×2) and Ga–Ga has closed from 3.78 to 3.30 Å."}, "run_times": ["r²SCAN+rVV10 single point in our DFT code (48 atoms): 17 s on 4 vCPUs (AMD EPYC).", "r²SCAN+rVV10 rough relaxations of the search, up to eight in turn, in our DFT code, 24 runs (48 atoms): 94 to 3,333 s each on 4 vCPUs (AMD EPYC 9755).", "relaxations with a learned potential, and not DFT (48 atoms): 7 s on one shared H100.", "r²SCAN+rVV10 single point in our DFT code, 6 runs (144 atoms): 81 to 677 s each on 16 vCPUs (AMD EPYC, AMD EPYC 9755).", "r²SCAN+rVV10 relaxation in our DFT code, 18 runs (144 atoms): 367 to 3,211 s each on 16 vCPUs (AMD EPYC 9755, Intel Xeon 6975P-C).", "HSE06 single point in our DFT code (144 atoms): 14 s on one H200.", "HSE06 relaxation in our DFT code, 28 runs (144 atoms): 18 to 118 s each on one H100.", "r²SCAN+rVV10 search for a lower electronic state in our DFT code (144 atoms): 1,352 s on 16 vCPUs (AMD EPYC 9755).", "HSE06 search for a lower electronic state in our DFT code, 9 runs (144 atoms): 64 to 117 s each on one H100.", "screened hybrid single point in our DFT code (144 atoms): 58 s on one H200.", "screened hybrid single point with a search for a lower electronic state in our DFT code, 5 runs (144 atoms): 249 to 363 s each on one H100.", "rev-vdW-DF2 single point in our DFT code (144 atoms): 47 s on 16 vCPUs (AMD EPYC).", "rev-vdW-DF2 relaxation with a search for a lower electronic state in our DFT code, 5 runs (144 atoms): 292 to 992 s each on 16 vCPUs (AMD EPYC 9755).", "r²SCAN+rVV10 search for a lower electronic state in our DFT code, in which at least one calculation stopped for want of memory, 5 runs (144 atoms): 786 to 1,299 s each on 16 vCPUs (AMD EPYC 9755).", "r²SCAN+rVV10 search for a lower electronic state in our DFT code, 5 runs (144 atoms): 32 to 59 s each on one H100.", "r²SCAN+rVV10 spin–orbit single point in our DFT code (144 atoms): 21 s on one H200.", "r²SCAN+rVV10 spin–orbit single point with a search for a lower electronic state in our DFT code, 4 runs (144 atoms): 34 to 116 s each on one H100."]}